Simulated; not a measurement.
{"formula": "TiAg", "space_group": "P4/nmm", "property": "an error bar on a formation energy", "method": {"name": "BEEF-vdW's ensemble, starting from the crystal as relaxed in r²SCAN", "program": "VASP 6.6.1", "settings": {"compare": "elements"}, "run_in": "BEEF-vdW", "as_run": ["Energies in BEEF-vdW, by VASP. Each spread is one standard deviation over its ensemble of functionals, with the structures and densities held.", "The crystal was relaxed again in BEEF-vdW, without spin, as its ground state had no moments, and its volume grew by 4.2%."], "by_quantity": ["formation energy: BEEF-vdW, with its ensemble's spread"], "in_general": "The crystal, its elements and competing phases are relaxed in BEEF-vdW, which has an ensemble of variants (Wellendorff et al., 2012). All variants are GGAs with the same dispersion, so their spread misses shared errors. Of our 124 nonmagnetic compounds, 65% had a measured enthalpy within one spread. BEEF-vdW's formation enthalpies averaged 0.18 eV per atom too shallow for insulators, 0.12 for carbides, nitrides and borides, and about right for intermetallics. VASP gives the energies, their parts, forces and stresses, and ASE makes the ensemble's members from the parts. Our own scripts step the structures to their minima, take differences between phases, and work out the members' spread and shares."}, "notes": ["Energies in BEEF-vdW, by VASP. Each spread is one standard deviation over its ensemble of functionals, with the structures and densities held.", "It wasn't set against any competing phase."], "values": {"formation_energy_in_BEEF-vdW_in_eV_per_atom": -0.044, "spread_of_the_formation_energy_over_BEEF-vdW's_ensemble_in_eV_per_atom": 0.061}, "structure": {"origin_choice": 2, "cell": {"a": 2.898, "c": 8.16}, "sites": [["Ti", "2c", 0.25, 0.25, 0.1158], ["Ag", "2c", 0.25, 0.25, 0.6273]], "relaxed_in": "r²SCAN", "starting_structure": "a calculated one from the Materials Project"}, "notes_on_the_results": {"notes": ["The crystal was relaxed again in BEEF-vdW, without spin, as its ground state had no moments, and its volume grew by 4.2%.", "Formation energy: −0.044 eV per atom, with a spread of 0.061, from hcp Ti (space group P6_3/mmc) and fcc Ag (space group Fm-3m)."], "on_the_method": {"uncertainty_of_the_calculation": {"formation energy": "0.06 eV per atom"}}}, "run_times": {"this_calculation": ["VASP, BEEF-vdW single point (4 atoms, 100 k-points, light settings): 14 s on 16 vCPUs (Intel Xeon).", "The learned potential PET-OMat, finite-difference Hessian to precondition DFT's relaxation, 2 runs (4 atoms): 8 to 10 s each on 4 vCPUs (AMD EPYC).", "VASP, BEEF-vdW relaxation, 2 runs (4 atoms): 2.4 min (300 k-points, 4 steps) and 7.1 min (1,568 k-points, 5 steps) on 16 vCPUs (AMD EPYC).", "VASP, BEEF-vdW single point with its error ensemble, 3 runs: from 16 s (1 atom, 18×18×18 k-mesh) to 1.8 min (4 atoms, 1,568 k-points) on 16 vCPUs, summing to 2.5 min.", "Together these used 3.3 vCPU-hours."]}}